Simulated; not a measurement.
{"formula": "SrSn(PO4)2", "space_group": "C2/c", "property": "large polarons", "method": {"name": "r²SCAN, by Fröhlich's model and Feynman's solution of it, from the band masses, the Born charges and the vibrations at Γ", "program": "dft", "known_error": "In our tests on six simple semiconductors and halides, the electrons' coupling lay within 20% of the value that follows from measurements in five (listed by Devreese, arXiv:cond-mat/0004497) and was half of it in CuCl (whose measured phonon we took from memory), and holes, edges of d or f bands and compounds of Pb, Bi or Po weren't tested."}, "notes": ["Spin–orbit coupling is left out. Where the edge is made of the p, d or f levels of Sn, it can change a mass severalfold, and the other values change with the mass.", "Masses are in electron masses, at the polar phonons' energy from each band edge, and α is the Fröhlich coupling. The model leaves out short-range forces, which can trap a carrier whatever its α.", "Here k is in the reciprocal vectors of the cell that is given.", "The remaining notes are on the crystal's structure and ground state.", "The gap in r²SCAN is typically 20 to 30% too narrow, by our tests."], "caution": "Some of these results are doubtful; see the notes after them.", "structure": {"cell": {"a": 16.746, "b": 5.24, "c": 8.133, "beta": 115.98}, "sites": [["Sr", "4e", 0, 0.6796, 0.25], ["Sn", "4c", 0.25, 0.25, 0], ["P", "8f", 0.1416, 0.2383, 0.258], ["O", "8f", 0.0513, 0.2801, 0.1012], ["O", "8f", 0.1416, 0.0197, 0.8544], ["O", "8f", 0.1584, 0.459, 0.3983], ["O", "8f", 0.2209, 0.2297, 0.2127]], "relaxed_in": "r²SCAN", "starting_structure": "a measured one from the Crystallography Open Database"}, "values": {"electron_frohlich_coupling": 3.15, "electron_polaron_binding_meV": 182, "electron_polaron_mass_m_e": 1.3, "hole_frohlich_coupling": 6.05, "hole_polaron_binding_meV": null, "hole_polaron_mass_m_e": null, "mean_longitudinal_polar_phonon_meV": 55}, "ground_state": {"method": "r²SCAN", "program": "dft", "energy_above_hull_meV_per_atom": 0, "magnetic_order": "none"}, "notes_on_the_results": {"notes": ["ε∞ is 2.76 and ε₀ is 7.72, and 1/ε∞ − 1/ε₀, as a mean over directions, is 0.231. The longitudinal polar modes that screen most lie between 22 and 146 meV. One mean stands for them only roughly.", "Electrons, at Γ: the conductivity mass is 0.65, and α uses ⟨√m⟩² = 0.66. Summed over the polar modes, α is 3.15, and with a mean phonon of 55 meV the length √(ħ/2mω) is 10.2 Å. The polaron is bound by 182 meV, and its mass is 1.3.", "Holes, at the zone-boundary point k = (1, 0, 0): the conductivity mass is 2.2, and α uses ⟨√m⟩² = 2.4. Summed over the polar modes, α is 6.05, and with a mean phonon of 55 meV the length √(ħ/2mω) is 5.3 Å. The polaron is bound by 376 meV, and its mass is 25. With the band's anisotropy, the coupling is taken to add to the polaron's mass as α = 6.71 would in a round band. By direction and band, the masses run from about 1.4 to 5.6 or more, so one mass stands for them only roughly. The polaron's binding and mass count as no value, since so strongly coupled a carrier may well trap itself and hop, which a large polaron's model doesn't describe."]}, "run_times": {"this_property": ["r²SCAN DFPT Γ-point phonons, permittivity and Born charges with their ground state (24 atoms, 36 k-points, 36-point k-mesh for the density and further k-points of its own for the field's response): 44 s on 16 vCPUs (AMD EPYC).", "r²SCAN single point with band energies, 2 runs (24 atoms, 36 k-points, bands at 105 k-points): 13 to 16 s each on 16 vCPUs (AMD EPYC).", "Together these used 19 vCPU-minutes."]}}